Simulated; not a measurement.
{"formula": "KLiHgS2", "space_group": "I-4m2", "property": "spin–orbit splittings at the band edges", "method": {"name": "r²SCAN with spin–orbit coupling", "program": "dft", "known_error": "In our tests on 11 semiconductors with no atom heavier than tellurium, r²SCAN's split-off energies were typically 5% under the measured ones (in Carrier and Wei, arXiv:cond-mat/0403409), while its gaps are usually too narrow, and its spin splittings have had only one test against measurement (Sakano et al., arXiv:1205.3005)."}, "notes": ["The bands, and so the gap, were made self-consistent with spin–orbit coupling, with no atom moved.", "The remaining notes are on the crystal's structure and ground state.", "The gap in r²SCAN is typically 20 to 30% too narrow, by our tests."], "structure": {"cell": {"a": 4.151, "c": 13.565}, "sites": [["K", "2a", 0, 0, 0], ["Li", "2c", 0, 0.5, 0.25], ["Hg", "2d", 0, 0.5, 0.75], ["S", "4e", 0, 0, 0.3615]], "relaxed_in": "r²SCAN", "starting_structure": "a calculated one, made by putting other elements into a structure from the Materials Project or the Crystallography Open Database and relaxing it with the learned potential PET-OMat"}, "values": {"r²SCAN_gap_without_the_coupling_eV": 1.43, "r²SCAN_gap_with_the_coupling_eV": 1.42, "valence_top_at": "Γ", "conduction_bottom_at": "Γ", "valence_spin_splitting_meV": 0, "valence_spin_splitting_coefficient_α_eV_Å": "under 0.05", "conduction_spin_splitting_meV": 0, "conduction_spin_splitting_coefficient_α_eV_Å": 0.09}, "ground_state": {"method": "r²SCAN", "program": "dft", "energy_above_hull_meV_per_atom": 23, "magnetic_order": "none"}, "notes_on_the_results": {"notes": ["Without the coupling, the valence edge at Γ has three levels within 212 meV. With it, the second pair of levels there lies 201 meV lower than the first, and the third 222 meV lower. The closest fit to one threefold level has a split-off energy of 30 meV. That doesn't count as a value, since unrelated levels can fit so small an energy by chance.", "Without the coupling, the conduction edge isn't a threefold level that lies clear of the other bands, so it gets no split-off energy.", "Spins at the valence edge: the band's two branches lie within 1 meV of each other. Near Γ they have no splitting that is linear in k, or one with a coefficient under 0.05 eV Å. The fit gives about 0.030, which is too small to be resolved here.", "Spins at the conduction edge: the band's two branches lie within 1 meV of each other. Near Γ they part by 2αk, with a linear coefficient α of 0.09 eV Å across [0 0 1] and next to nothing along it. The spins turn the opposite way to k as k goes round the point, in Dresselhaus's pattern. Their component along any one axis makes up at most 50% of their squared length, with each direction of k weighted by its splitting squared. Rashba's pattern makes up 0% of the spins' squared length, with the same weights."]}, "run_times": {"this_property": ["r²SCAN+SOC single point with band energies (5 atoms, 72 k-points, with a search for the band edges over many further k-points): 9 s on 16 vCPUs (AMD EPYC)."]}}